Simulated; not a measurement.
{"film": "amorphous In–Zn oxide (In:Zn = 1:2)", "defect": "one added H", "method": "Plane-wave PAW DFT in VASP 6.6.1, with the potentials In_d, Ga_d_GW, Zn, O and H, at 450 eV, in a periodic amorphous cell of about 72 metal atoms, made self-consistent at the one k-point (¼, ¼, ¼). Each run begins with a rough one in PBEsol, which in a charged cell gives a BRMIX warning, as it starts from neutral atoms. Every run is a single point at a structure that r²SCAN relaxed in our DFT code, in a cell that a learned potential had quenched. A defect's structure is a minimum from a search about one site. It needn't be the lowest there, nor its charge the stable one. The cell has one defect for about 100 O, and a uniform background cancels any charge. Its O are matched to the perfect film's by the least movement, which also names any vacant site, and a distance from the defect is from the nearest of that site and its H. r²SCAN and LAK are meta-GGAs, and HSE06 is a screened hybrid. A shift is a core electron's binding energy, as XPS sees it, less its element's mean in the perfect cell. An initial-state shift has no hole, and is that of the depth of r²SCAN's 1s level, for the metals too. A shift with the hole comes from the cost in total energy of taking an electron from one atom's O 1s, In 3d, Ga 2p or Zn 2p shell and out of the cell, while the valence electrons relax, without spin, and the atoms and the other core electrons are held. That cost less the 1s level's depth is set against its mean over eight O, or two atoms of that metal, drawn at random from the perfect cell, and the difference is added to the initial-state shift. A defect's cell is aligned with the perfect one on the levels of the half of the atoms that lie furthest from the defect. The atoms described are any hydroxyl's O, the nearest metal to any H on metal and, where electrons are trapped, the nearby metal or pair of metals whose spheres gain most s electrons in r²SCAN. Beside an H, those must also match the metals that hold the electrons in our DFT code. If that leaves no O or no metal, the most changed one is added, which is that within 4 Å whose 1s level the defect moves most, up or down. In, Ga and Zn count as bonded to O within 2.65, 2.35 and 2.5 Å, and to H within 2.45, 2.2 and 2.25, and H to O within 1.3.", "film's_making": "The film is modelled by 7 cubic, periodic and stoichiometric cells of 156 atoms, with no surface and no hydrogen of their own. A learned potential cooled each from a melt, at 10 K/ps from 1,900 to 700 K, at no pressure. 1 more of this film's cells was dropped for beginning to crystallise. r²SCAN relaxed the cells to zero pressure, though a cube keeps a shear stress of about 1 GPa, and aged them: it put a vacancy (neutral, and +2) or a proton at each O, or a hydride beside each metal atom, relaxed, undid that and relaxed again, and kept any form that was over 0.04 eV lower with no O–O or metal–metal bond. A wider search can still find lower ones. A sputtered or ALD film isn't made so, and its structure may differ.", "known_errors": "An initial-state shift can have the wrong sign beside a defect: in our first 450 or so defects, r²SCAN's hole added 0.4 to 1.0 eV at a hydroxyl, and took 0.3 to 1.0 eV from a metal with trapped electrons, 0.2 ± 0.1 from a hydride's metal and 0.1 ± 0.2 from an O beside a vacancy. Beside a charged defect that was alone, with no free carriers, the shifts would be roughly 0.2 eV higher for each positive charge and lower for each negative one, which can be 100% of them, and that isn't added. The few drawn atoms leave the zero of the shifts with a hole unsure by about 0.04 eV, or 8% of a shift of 0.5 eV. In five defects' cells, a cutoff of 600 eV or four k-points moved r²SCAN's shifts by at most 0.01 eV, or 2% of their mean size. Between gases, such shifts were within about 5% of those of PySCF with all electrons, though each metal had only two or three gases. No larger cell was tried, and no second code has repeated a film.", "lab_check": "Against hydroxyls' measured O 1s shifts in eight crystalline hydroxides and oxyhydroxides, r²SCAN's were 14% (0.16 eV) off on average, mostly too small, which passes our bar of 25%. LAK's and HSE06's were 12% off. In amorphous InGaZnO₄, ZnGa₂O₄ and ZnAl₂O₄, seven separations of O 1s from a metal's line, less the same in that metal's own oxide, were 92% (0.23 eV) off in r²SCAN, which misses that bar, though the sources themselves scatter by 0.1 to 0.3 eV. The shifts of metal–metal bonds in GaSe and InSe had the right sign and were 33% too small, but are too few for a test. No shift at a vacancy or a hydride was checked.", "series": "XPS shifts: added H atoms in amorphous In–Zn oxide (In:Zn = 1:2)", "cell": {"name": "cell 6, site 135", "atoms_with_no_defect": "In24 Zn48 O84", "side_Å": 12.61, "film's_density_g/cm³": 6.17}, "charge": "−1", "hydrogen_is": "a hydroxyl", "atoms_within_4_Å_of_the_defect_or_described_below,_by_their_numbers_in_this_cell,_xyz_in_Å": "H 156: 0.00 0.00 0.00; O 76: -0.13 -0.23 0.94; O 113: 0.67 0.97 -1.60; Zn 25: 0.24 1.60 1.84; O 91: -2.48 0.51 -0.42; Zn 52: 1.17 -1.72 1.60; Zn 41: -2.27 -0.65 1.20; In 1: 2.53 0.85 -0.22; In 0: -1.38 0.66 -2.20; O 148: -0.72 -1.38 -2.19; Zn 35: -0.69 -2.60 -0.67; Zn 47: 1.28 -0.79 -2.62; O 96: 2.75 -0.86 0.95; O 135: 1.91 2.23 1.15; O 106: -1.15 2.90 1.42; O 99: 0.87 -3.30 0.52; O 80: -2.17 -2.62 0.64; O 150: 3.19 -0.36 -1.81; Zn 34: 1.45 2.68 -2.23; O 77: -0.06 1.01 3.65; In 21: -3.05 2.25 0.69; O 97: -3.09 0.79 2.31; Zn 27: -1.65 -2.60 2.62; Zn 50: -0.33 -0.91 3.89", "about_this_form": ["In r²SCAN this form's highest filled level lies over the conduction edge or within 0.3 eV of it, so in a larger cell the band may take its electrons.", "Its H is bonded as at charge +1, and metals nearby trap the two further electrons. Except in Ga-rich films with no In, such forms nearly always lie over their site's form at +1 in HSE06, even with the Fermi level at the conduction edge.", "The film doesn't go back once this defect is undone, so its changes include a lasting rearrangement."], "atoms": [{"line": "O 1s of atom 76", "is": "a hydroxyl's O", "neighbours_(and_how_many_O_each_metal_has)": "Zn at 2.07 Å (4 O), Zn at 2.09 Å (4 O), Zn at 2.20 Å (4 O); H at 0.976 Å", "from_the_defect_Å": 0.98, "in_the_perfect_film": "Zn at 1.93 Å (4 O), Zn at 1.97 Å (4 O), Zn at 2.00 Å (5 O), Zn at 2.03 Å (4 O)", "moved_from_there_Å": 1.63, "initial-state_shift_in_r²SCAN_eV": 0.87, "of_which_the_change_from_the_perfect_film_eV": 1.13, "shift_with_the_hole_eV": {"r²SCAN": 1.46, "LAK": 1.57, "HSE06": 1.42}}, {"line": "Zn 2p of atom 27", "is": "a metal with a share of the trapped electrons", "neighbours": "O at 1.96, 2.04 and 2.17 Å; nearest metal Zn at 2.48 Å", "from_the_defect_Å": 4.04, "in_the_perfect_film": "O at 1.92, 1.93, 2.02 and 2.09 Å; nearest metal Zn at 2.57 Å", "moved_from_there_Å": 0.29, "s_electrons_gained_in_r²SCAN": 0.09, "initial-state_shift_in_r²SCAN_eV": 1.03, "of_which_the_change_from_the_perfect_film_eV": 0.8, "shift_with_the_hole_eV": {"r²SCAN": -0.01, "LAK": -0.09, "HSE06": -0.2}}, {"line": "Zn 2p of atom 50", "is": "a metal with a share of the trapped electrons", "neighbours": "O at 1.96, 1.99 and 2.02 Å; nearest metal Zn at 2.49 Å", "from_the_defect_Å": 4.01, "in_the_perfect_film": "O at 1.96, 1.97, 2.00 and 2.01 Å; nearest metal Zn at 2.71 Å", "moved_from_there_Å": 0.34, "s_electrons_gained_in_r²SCAN": 0.07, "initial-state_shift_in_r²SCAN_eV": 0.71, "of_which_the_change_from_the_perfect_film_eV": 0.56, "shift_with_the_hole_eV": {"r²SCAN": -0.24, "LAK": -0.35, "HSE06": -0.41}}], "other_atoms_within_4_Å": {"columns": "the atom (and its neighbours), its distance from the defect in Å, its initial-state shift in r²SCAN, and the change in that from the perfect film, in eV", "rows": ["O 113 (In2Zn2) 1.99 0.41 0.09", "Zn 25 (4 O) 2.45 -0.10 -0.27", "O 91 (In2Zn2) 2.57 0.30 -0.04", "Zn 52 (4 O) 2.62 -0.07 0.21", "Zn 41 (4 O, was 5 O) 2.65 0.47 0.51", "In 1 (5 O) 2.68 0.15 0.08", "In 0 (5 O) 2.68 0.62 0.12", "O 148 (InZn3) 2.68 0.51 0.01", "Zn 35 (4 O) 2.77 0.30 0.01", "Zn 47 (5 O) 3.02 -0.02 0.06", "O 96 (InZn2) 3.03 -0.26 -0.03", "O 135 (InZn2) 3.15 -0.06 -0.04", "O 106 (In2Zn2) 3.42 0.23 0.08", "O 99 (InZn3) 3.45 -0.11 -0.12", "O 80 (Zn4) 3.46 0.28 0.23", "O 150 (In2Zn2) 3.68 0.02 -0.02", "Zn 34 (4 O) 3.78 0.15 0.10", "O 77 (Zn4) 3.79 0.25 0.09", "In 21 (6 O) 3.86 -0.07 0.04", "O 97 (In2Zn2) 3.94 -0.06 0.17"]}, "initial-state_shifts_in_r²SCAN_of_the_cell's_83_O_other_than_a_hydroxyl's": {"mean_change_from_the_perfect_film_of_the_11_within_4_Å_eV": 0.04, "greatest_eV": {"here": 0.51, "at_the_same_sites_in_the_perfect_film": 0.61}, "number_over_+0.8_eV": {"here": 0, "at_the_same_sites_in_the_perfect_film": 0}}, "rough_addition_to_the_shifts_beside_the_defect_if_it_were_alone,_with_no_background_or_free_carriers,_as_a_point_charge_in_the_film's_calculated_static_permittivity_eV": -0.19, "mean_seconds_for_one_hole_on_16_vCPUs,_with_the_last_two_starting_from_r²SCAN's_orbitals": {"the start in PBEsol": 163, "r²SCAN": 279, "LAK": 406, "HSE06": 1634}, "run_times": ["r²SCAN ground state, with core levels and field gradients, in VASP, 2 runs (156 to 157 atoms): 397 to 554 s each on 16 vCPUs (AMD EPYC).", "single points with a core hole in r²SCAN, then LAK, then HSE06, in VASP, 3 runs (157 atoms): 2,219 to 2,703 s each on 16 vCPUs (AMD EPYC, Intel Xeon).", "LAK ground state, with core levels and field gradients, in VASP (157 atoms): 591 s on 16 vCPUs (Intel Xeon).", "HSE06 ground state, with core levels and field gradients, in VASP (157 atoms): 3,575 s on 16 vCPUs (AMD EPYC)."]}